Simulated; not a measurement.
{"formula": "La4Ga", "space_group": "P-42_1c", "property": "magnetic moments under pressure", "method": {"name": "r²SCAN, from cells of slightly less and more volume with the shape and atoms relaxed, at 0 K", "program": "dft", "known_error": "In our tests of r²SCAN on three strongly magnetic metals, the net moment's fall with pressure was within 12% of the measured one in two of them, but three times too small in YFe₂, and in 29 crystals whose d ln m/d ln V was 1 or more, another meta-GGA found no magnetic order in half, and typically differed by a factor of two in the rest."}, "caution": "Some of these results are doubtful; see the notes after them.", "values": {"log_moment_slope_with_log_volume": 3.6, "hydrostatic_bulk_modulus_GPa": 27.4}, "structure": {"cell": {"a": 6.728, "c": 7.424}, "sites": [["La", "8e", 0.1276, 0.2689, 0.3468], ["Ga", "2a", 0, 0, 0]], "relaxed_in": "r²SCAN", "starting_structure": "a calculated one from the Alexandria database"}, "ground_state": {"method": "r²SCAN", "program": "dft", "energy_above_hull_meV_per_atom": 59, "magnetic_order": "antiferromagnetic"}, "notes_on_the_results": {"notes": ["With 2% less and more volume (steps of 0.02 in ln V), and the shape and atoms relaxed, in the same magnetic order, the pressure changes by +0.55 and −0.55 GPa, which is a bulk modulus of 27.4 GPa. Each 1% of volume changes a by 0.34% and c by 0.31%.", "The integral of the spin density's size, which is 0.39 μB per atom, changes by −8.55% when squeezed and by +5.84% when stretched, so d ln m/d ln V is 3.60.", "Its elastic constants give a hydrostatic bulk modulus of 29.8 GPa instead, so the modulus and any slopes are rough.", "The remaining notes are on the crystal's structure and ground state.", "Only some starts reach its moments, and DFT often gives such a metal moments that the real one lacks, so this one's may not be real."]}, "run_times": {"this_property": ["r²SCAN relaxation in a fixed cell, 5 runs (10 atoms, 256 k-points, spin-polarised): from 63 s (1 step) to 5.0 min (4 steps) on 16 vCPUs, summing to 12 min."]}}